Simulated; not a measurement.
{"formula": "Li2ZrGeSe4", "space_group": "P2/m", "property": "relaxed structure and formation energy", "method": {"name": "r²SCAN", "program": "dft", "known_error": "On compounds other than oxides and halides in our tests, it missed measured formation enthalpies by 0.06 eV per atom and volumes by 1.6% on average. Its competing phases and elements may have used any of our builds. Put on one zero, their energies agreed within 0.13 meV per atom in nine of ten, but about one magnetic run in fifty ended in another state."}, "notes": ["A learned potential took the relaxation's first steps, and DFT finished it. No distortion of lower symmetry was looked for, except any that an order of spins or orbitals brings, so the crystal may be unstable against one.", "The hull is built from a list of measured and predicted phases of these elements, in the same method. Most of those were relaxed by a learned potential and then loosely by DFT, which in a few left the potential's cell as it was.", "In our tests the cohesive energies of 22 transition metals missed by 0.4 eV per atom on average, and a compound carries its elements' errors in proportion.", "A label such as Li1 counts that element's sites, in the structure's order.", "Our list of phases has no other structure of this formula, so none was compared."], "caution": "Some of these results are doubtful; see the notes after them.", "values": {"formation_energy_eV_per_atom": -1.175, "energy_above_hull_meV_per_atom": 40, "cohesive_energy_eV_per_atom": 4.03, "band_gap_eV": 0.1, "gap_is_direct": false, "least_direct_gap_eV": 0.37, "density_g_per_cm3": 4.84, "volume_Å3_per_atom": 21.18, "magnetic_order": "none", "dimensions_of_bonding": 3, "is_polar": false, "nearest_neighbours_Å": {"Zr–Se": 2.68, "Ge–Se": 2.75, "Li–Se": 2.77}, "neighbours": {"Li1": "6 Se at 2.77 Å [LiSe₆ octahedron]", "Li2": "6 Se (4 at 2.82 and 2 at 2.84 Å) [LiSe₆ octahedron]", "Zr": "6 Se (2 at 2.68 and 4 at 2.72 Å) [ZrSe₆ octahedron]", "Ge": "6 Se (2 at 2.75 and 4 at 2.77 Å) [GeSe₆ octahedron, angles 86 to 94°]", "Se1": "2 Zr at 2.72 Å, 1 Ge at 2.75 Å and 3 Li (1 at 2.77 and 2 at 2.82 Å)", "Se2": "1 Zr at 2.68 Å, 3 Li (2 at 2.77 and 1 at 2.84 Å) and 2 Ge at 2.77 Å"}, "shortest_distances_of_other_pairs_Å": {"Li–Zr": 3.88, "Li–Ge": 3.88, "Li–Li": 3.9, "Zr–Zr": 3.9, "Ge–Ge": 3.9, "Zr–Ge": 3.94}, "lowest_mixture_of_other_formulas": [{"formula": "Li2ZrSe3", "space_group": "C2/m", "share_of_atoms": 0.75, "formation_energy_eV_per_atom": -1.541, "structure_is_by_analogy": true}, {"formula": "GeSe2", "space_group": "P2_1/c", "share_of_atoms": 0.188, "formation_energy_eV_per_atom": -0.317, "structure_is_from": "the Materials Project"}, {"formula": "Ge", "share_of_atoms": 0.062}], "energy_above_that_mixture_meV_per_atom": 40}, "structure": {"cell": {"a": 6.702, "b": 3.897, "c": 6.858, "beta": 108.95}, "sites": [["Li", "1a", 0, 0, 0], ["Li", "1f", 0, 0.5, 0.5], ["Zr", "1e", 0.5, 0.5, 0], ["Ge", "1g", 0.5, 0, 0.5], ["Se", "2m", 0.2594, 0, 0.7577], ["Se", "2n", 0.2575, 0.5, 0.2426]], "relaxed_in": "r²SCAN", "before_relaxation": {"source": "a calculated one from the Alexandria database", "space_group": "P2/m", "cell": {"a": 6.717, "b": 3.911, "c": 6.89, "beta": 108.97}, "sites": [["Li", "1a", 0, 0, 0], ["Li", "1f", 0, 0.5, 0.5], ["Zr", "1e", 0.5, 0.5, 0], ["Ge", "1g", 0.5, 0, 0.5], ["Se", "2m", 0.2577, 0, 0.7568], ["Se", "2n", 0.2557, 0.5, 0.2424]]}}, "notes_on_the_results": {"notes": ["With a gap as narrow as this crystal's, r²SCAN can put the wrong valley lowest, as it does in Ge.", "Through its 6 Se, Li1 shares edges with 6 Li, 4 Zr and 2 Ge, and corners with 6 Ge. Through its 6 Se, Li2 shares edges with 6 Li, 2 Zr and 4 Ge, and corners with 6 Zr. Through its 6 Se, Zr shares edges with 6 Li, 2 Zr and 4 Ge, and corners with 6 Li. Through its 6 Se, Ge shares edges with 6 Li, 4 Zr and 2 Ge, and corners with 6 Li.", "The formation energy is relative to bcc Li, ω-Zr (lower in r²SCAN than its usual form), diamond Ge and trigonal Se.", "No moments survive from a start with parallel spins.", "The band gap is indirect, from the zone-boundary point k = (0, 0.5, 0) to Γ. The least direct gap lies at the zone-boundary point k = (0.5, 0, −0.5). Here k is in the reciprocal axes of the conventional cell.", "In r²SCAN, a gap as narrow as this crystal's is often half the real one, or less."]}, "run_times": {"relaxation_and_ground_state": ["The learned potential PET-MAD, first guess at the structure, which DFT may not use (8 atoms): 12 s on 4 vCPUs (Intel Xeon).", "r²SCAN single point, 5 runs (8 atoms): from 8 s (80 k-points, light settings) to 14 s (240 k-points) on 4 vCPUs (Intel Xeon), summing to 58 s.", "r²SCAN relaxation (8 atoms, 120 k-points, 6 steps): 7 s on 16 vCPUs (Intel Xeon).", "r²SCAN single point with band energies (8 atoms, 140 k-points, bands at 236 k-points): 5 s on 16 vCPUs (AMD EPYC).", "r²SCAN single point with band energies (8 atoms, 140 k-points, bands at 26 k-points): 12 s on 4 vCPUs (Intel Xeon).", "Together these used 8.7 vCPU-minutes."]}}